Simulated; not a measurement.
{"material": "amorphous Ta₆₁Zr₂₆N₁₃", "nominal_atomic_percent": {"N": 13.0, "Ta": 61.0, "Zr": 26.0}, "how_its_cells_were_made": "The learned potential PET-MAD-S 1.6 cooled 6 melts of about 100 atoms (starting temperature 4400 to 4500 K) at 99 to 300 K/ps, with its pressure corrected to DFT's, to 45% of their starting temperature, and then to 300 K in a few ps. VASP, in r²SCAN at one k-point, without spin, then relaxed each glass's atoms and volume at 0 K. Springs keep nitrogen atoms from pairing while a cell is hot, so a real melt might lose that nitrogen as gas. So fast a quench leaves more disorder than a real glass has, and the composition may really crystallise or unmix.", "cell": "Number 6 of 6. One cell's values scatter about the glass's.", "atoms_in_the_cell": {"N": 13, "Ta": 61, "Zr": 26}, "structure": {"method": "A learned potential's quench, relaxed in r²SCAN by VASP.", "cubic_cell_side_angstrom": 12.183, "positions_angstrom": {"N": [[12.15, 5.9, 4.57], [8.25, 4.51, 8.17], [6.67, 9.88, 2.93], [8.92, 8.97, 1.5], [0.1, 0.65, 9.74], [11.66, 2.54, 0.2], [11.32, 4.07, 7.24], [1.6, 7.5, 3.06], [0.6, 9.93, 2.54], [9.66, 10.48, 9.99], [2.82, 11.3, 2.68], [4.0, 1.09, 9.58], [8.23, 6.78, 3.07]], "Ta": [[4.85, 2.22, 5.52], [3.65, 12.17, 7.78], [3.41, 4.48, 6.68], [8.37, 5.82, 11.64], [4.97, 4.89, 4.07], [1.62, 9.13, 10.09], [0.3, 6.54, 9.48], [7.92, 10.82, 1.6], [2.22, 6.51, 11.68], [8.65, 6.64, 8.63], [11.56, 11.07, 10.85], [0.85, 8.1, 1.15], [0.36, 5.69, 2.35], [10.55, 0.9, 1.08], [8.12, 1.66, 2.17], [4.68, 9.48, 9.11], [4.63, 6.85, 6.16], [11.19, 6.59, 11.65], [6.79, 8.11, 7.17], [6.25, 10.26, 11.46], [3.23, 9.43, 6.59], [2.32, 9.49, 3.72], [6.03, 0.52, 0.58], [9.16, 1.22, 5.7], [5.43, 2.55, 2.49], [6.44, 4.6, 6.89], [6.76, 4.54, 9.68], [9.82, 11.91, 3.58], [7.72, 9.97, 9.02], [0.54, 4.13, 11.42], [8.27, 10.66, 6.28], [9.59, 11.94, 8.37], [3.51, 11.56, 10.95], [5.64, 10.75, 6.72], [0.65, 8.74, 6.85], [11.65, 6.22, 6.69], [1.83, 10.6, 0.85], [6.62, 7.72, 10.48], [3.68, 11.89, 4.59], [10.28, 4.16, 0.86], [10.05, 2.82, 3.58], [2.4, 6.93, 8.07], [0.86, 11.24, 8.5], [0.97, 4.2, 8.18], [2.2, 1.89, 6.46], [2.81, 2.99, 3.95], [10.92, 10.82, 6.12], [8.47, 2.34, 8.75], [3.98, 8.62, 11.75], [1.93, 1.75, 9.33], [3.3, 0.94, 1.78], [7.34, 3.24, 4.6], [6.89, 1.05, 7.03], [7.23, 6.38, 4.86], [1.38, 11.41, 5.95], [9.57, 7.97, 6.38], [4.84, 2.71, 8.41], [9.42, 4.12, 6.47], [10.82, 1.88, 10.54], [9.82, 7.08, 1.68], [4.95, 6.47, 8.89]], "Zr": [[3.01, 4.14, 1.4], [3.64, 7.18, 2.27], [6.64, 12.04, 4.02], [0.7, 12.11, 3.3], [10.79, 9.05, 8.76], [11.48, 1.78, 7.52], [8.7, 12.07, 11.24], [7.52, 4.9, 2.15], [9.07, 8.91, 11.5], [5.29, 5.52, 12.11], [3.17, 4.58, 10.02], [2.04, 6.47, 4.94], [1.2, 1.1, 11.93], [8.62, 8.96, 3.82], [0.15, 3.75, 5.17], [11.82, 8.35, 4.07], [6.82, 7.95, 1.46], [6.11, 0.34, 9.65], [7.73, 2.83, 11.72], [10.0, 5.73, 4.12], [10.88, 10.1, 1.58], [4.24, 2.3, 11.43], [10.33, 4.48, 9.37], [0.47, 2.73, 2.14], [5.43, 8.99, 4.4], [4.73, 10.4, 1.87]]}}, "density": {"method": "The volume that VASP's r²SCAN gave after the learned potential's quench.", "known_error": "Against 31 measured amorphous metals it was 3% high on average, and its root-mean-square error in a change was 9%.", "g_per_cm3": 12.5}, "resistivity": {"method": "Calculated by the Kubo–Greenwood formula, in r²SCAN without spin, by our plane-wave PAW DFT code, at 500 eV on a shifted 3×3×3 mesh. The formula's delta function is broadened to a half-width of 0.1 eV at 1/e of its height. The conductivity is averaged over the axes. The structure is VASP's relaxed one, with no thermal motion, so the temperature enters only by the Fermi function. Spin–orbit coupling, localisation beyond the cell, and a real sample's impurities, voids and surfaces are left out.", "known_error": "It narrowly missed our bar on 93 measured amorphous metals with under 40% of Mn, Fe and Co. It was about 10% low on average, and the root-mean-square error of the logarithm was 26% (32% among films), against 53% for one constant. By a split made afterwards, the 71 that are based on transition metals give 21% against 28%, with 83% of clearly different pairs in the right order, where our bar is 85%. All ten that measure over 300 µΩ cm came out at 0.4 to 0.7 of that. Only one of the 93 held nitrogen, and none was a boride or phosphide of an early transition metal.", "cautions": ["Some of these results are doubtful; see the notes after them."], "at_300_k_microohm_cm": 180.0, "at_other_broadenings_microohm_cm": {"0.05 eV": 201.0, "0.2 eV": 168.0, "0.4 eV": 157.0}, "notes_on_the_results": {"cautions": ["In this cell, the program found no broadening at which the conductivity is level at 300 K.", "Among the checked alloys that were calculated at 100 to 200 µΩ cm, one constant did as well as this method (22%), so a small difference from another such alloy may not be real."]}}, "density_of_states": {"method": "Our sums over the same levels, in r²SCAN without spin, by our plane-wave PAW DFT code, each broadened by exp(−x²/s²) with s = 0.15 eV, and counting both spins.", "known_error": "It wasn't checked against measurements. A measured Sommerfeld coefficient is larger than the bare one, by the electrons' coupling to vibrations and spins.", "at_the_fermi_level_per_ev_and_atom": 0.78}, "run_times": ["r²SCAN ground state and Kubo–Greenwood sums in our DFT code (100 atoms): 497 s on 16 vCPUs (AMD EPYC)."]}